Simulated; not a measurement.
{"formula": "Rb3BP2", "space_group": "C2/c", "property": "phonon spectrum", "method": {"name": "harmonic phonons by finite displacements in r²SCAN+rVV10", "program": "The DFT code for the forces and phonopy 4.13 for the interpolation, with our own scripts for the force constants and sums", "known_error": "In our tests of r²SCAN on insulators without moments, the highest optical frequency at Γ, without any longitudinal shift, was typically 1.3% from the measured one (91 crystals) and the entropy at 298 K 1.2% (62), with nine in ten within about 6 and 4%, but one soft polar mode was 30% too low."}, "notes": ["The force constants are from frozen waves at 6 distinct wavevectors, on a superlattice that is at least 13 Å across.", "The LO–TO splitting is from Born charges and ε∞ found by perturbation theory with r²SCAN.", "The optical frequencies at Γ are without the shift of the longitudinal modes.", "The sums over the modes are given whether or not the crystal survives to each temperature, and leave out anharmonicity and thermal expansion.", "An instability between the calculated wavevectors could be missed, as could a weak one to a uniform strain.", "The Debye temperature is that of a Debye spectrum with the same mean frequency, and can lie far from the usual one, which rests on the sound waves.", "The dispersion's lines are in the reciprocal axes of the conventional cell, and run from Γ up to the wave that doubles the primitive cell. A point with * is interpolated, which is least sure for the lowest branches, and can make a real mode imaginary. At ζ = 0 the longitudinal modes have their shift for that direction.", "Wavevectors q are in the reciprocal axes of the conventional cell.", "The remaining notes are on the crystal's structure and ground state.", "The gap in r²SCAN+rVV10 is typically 20 to 30% too narrow, by our tests."], "structure": {"cell": {"a": 9.472, "b": 9.154, "c": 9.412, "beta": 110.79}, "sites": [["Rb", "4e", 0, 0.1545, 0.25], ["Rb", "8f", 0.2069, 0.4493, 0.9836], ["B", "4e", 0, 0.7829, 0.25], ["P", "8f", 0.1221, 0.22, 0.6447]], "relaxed_in": "r²SCAN+rVV10", "starting_structure": "a measured one from the Crystallography Open Database"}, "values": {"has_imaginary_modes": false, "highest_frequency_cm-1": 1172, "optical_frequencies_at_gamma_cm-1": [49, 51, 51, 55, 58, 64, 67, 67, 72, 72, 72, 85, 87, 87, 92, 97, 108, 109, 118, 127, 130, 131, 133, 134, 141, 379, 381, 393, 396, 501, 502, 1131, 1136], "highest_longitudinal_frequency_at_gamma_cm-1": 1172, "frequencies_at_zone_boundary_cm-1": {"q = (0, 0, 1/2)": [33, 33, 37, 37, 51, 51, 57, 57, 61, 61, 64, 64, 78, 78, 82, 82, 83, 83, 105, 105, 115, 115, 130, 130, 132, 132, 156, 156, 380, 380, 396, 396, 501, 501, 1142, 1142], "q = (1/2, 1/2, 0)": [35, 37, 41, 43, 47, 52, 57, 58, 64, 67, 71, 71, 75, 77, 82, 86, 92, 92, 96, 104, 110, 112, 126, 129, 132, 134, 148, 151, 380, 380, 395, 395, 502, 502, 1141, 1143], "q = (1/2, 1/2, 1/2)": [37, 37, 42, 46, 51, 51, 55, 57, 58, 62, 66, 69, 73, 76, 83, 90, 91, 94, 98, 106, 114, 116, 127, 130, 132, 134, 137, 148, 378, 382, 394, 398, 501, 502, 1132, 1156], "q = (1, 0, 0)": [41, 41, 46, 49, 53, 54, 58, 62, 64, 66, 66, 69, 72, 76, 78, 88, 94, 96, 96, 100, 104, 120, 123, 126, 129, 135, 140, 148, 379, 383, 393, 396, 501, 503, 1140, 1147], "q = (1, 0, 1/2)": [42, 42, 47, 47, 53, 53, 55, 55, 62, 62, 72, 72, 78, 78, 86, 86, 93, 93, 104, 104, 115, 115, 120, 120, 133, 133, 140, 140, 381, 381, 395, 395, 502, 502, 1146, 1146]}, "dispersion_cm-1": {"(ζ, 0, 0)": {"ζ = 0": [0, 0, 0, 49, 51, 51, 56, 58, 64, 67, 67, 72, 72, 72, 87, 87, 88, 92, 106, 108, 109, 118, 127, 130, 133, 134, 141, 160, 379, 381, 393, 398, 501, 502, 1136, 1150], "ζ = 1/2*": [32, 39, 42, 44, 53, 54, 54, 58, 60, 61, 66, 74, 75, 77, 86, 86, 93, 96, 97, 103, 111, 116, 126, 129, 131, 137, 138, 152, 380, 381, 395, 395, 502, 503, 1143, 1146], "ζ = 1": [41, 41, 46, 49, 53, 54, 58, 62, 64, 66, 66, 69, 72, 76, 78, 88, 94, 96, 96, 100, 104, 120, 123, 126, 129, 135, 140, 148, 379, 383, 393, 396, 501, 503, 1140, 1147]}, "(0, ζ, 0)": {"ζ = 0": [0, 0, 0, 49, 51, 52, 55, 58, 64, 67, 67, 72, 72, 75, 85, 87, 87, 94, 97, 108, 109, 120, 127, 130, 131, 133, 141, 174, 379, 384, 393, 396, 501, 502, 1131, 1136], "ζ = 1/2*": [25, 34, 47, 50, 52, 55, 56, 58, 60, 62, 65, 68, 71, 72, 82, 86, 90, 99, 101, 102, 103, 119, 123, 128, 132, 134, 140, 164, 378, 383, 394, 397, 501, 502, 1136, 1140], "ζ = 1": [41, 41, 46, 49, 53, 54, 58, 62, 64, 66, 66, 69, 72, 76, 78, 88, 94, 96, 96, 100, 104, 120, 123, 126, 129, 135, 140, 148, 379, 383, 393, 396, 501, 503, 1140, 1147]}, "(0, 0, ζ)": {"ζ = 0": [0, 0, 0, 49, 51, 51, 55, 58, 64, 67, 67, 72, 72, 72, 86, 87, 87, 92, 98, 108, 109, 118, 129, 130, 133, 134, 141, 168, 379, 381, 393, 398, 501, 502, 1136, 1146], "ζ = 1/4*": [18, 19, 32, 45, 49, 50, 54, 58, 60, 64, 65, 73, 75, 77, 83, 85, 85, 87, 101, 108, 111, 117, 129, 131, 132, 133, 146, 164, 379, 381, 394, 397, 501, 501, 1138, 1145], "ζ = 1/2": [33, 33, 37, 37, 51, 51, 57, 57, 61, 61, 64, 64, 78, 78, 82, 82, 83, 83, 105, 105, 115, 115, 130, 130, 132, 132, 156, 156, 380, 380, 396, 396, 501, 501, 1142, 1142]}}, "density_of_states": {"bin_width_cm-1": 100, "percent_of_modes": [52, 26, 0, 11, 0, 6, 0, 0, 0, 0, 0, 6]}, "mean_frequency_cm-1": 201, "mean_frequency_by_element_cm-1": {"Rb": 70, "B": 572, "P": 211}, "debye_temperature_of_the_mean_frequency_K": 385, "widest_gap_cm-1": 625, "branch_groups": [{"branches": 28, "range_cm-1": [0, 175], "kinetic_energy_percent": {"Rb": 64, "P": 34}}, {"branches": 2, "range_cm-1": [378, 384], "kinetic_energy_percent": {"B": 91}}, {"branches": 2, "range_cm-1": [393, 399], "kinetic_energy_percent": {"B": 92}}, {"branches": 2, "range_cm-1": [500, 505], "kinetic_energy_percent": {"P": 100}}, {"branches": 2, "range_cm-1": [1130, 1172], "kinetic_energy_percent": {"B": 85, "P": 15}}], "zero_point_energy_meV_per_atom": 37.3, "vibrational_free_energy_meV_per_atom": {"50 K": 36, "100 K": 29, "200 K": 2, "298 K": -35, "600 K": -190, "1000 K": -452}, "vibrational_entropy_J_per_K_mol_atoms": {"50 K": 8.3, "100 K": 18.6, "200 K": 31.9, "298 K": 40.5, "600 K": 56.7, "1000 K": 69.1}, "isochoric_heat_capacity_J_per_K_mol_atoms": {"50 K": 12.1, "100 K": 17.3, "200 K": 20.8, "298 K": 22.2, "600 K": 23.9, "1000 K": 24.5}, "isochoric_specific_heat_at_298_K_J_per_g_K": 0.405, "mean_on_site_force_constant_N_per_m": {"Rb": 29, "B": 294, "P": 164}, "rms_displacement_along_one_axis_at_298_K_Å": {"Rb": 0.169, "B": 0.133, "P": 0.158}, "rms_displacement_along_one_axis_at_0_K_Å": {"Rb": 0.057, "B": 0.069, "P": 0.067}, "rms_displacement_by_axis_at_298_K_Å": {"Rb": {"a": 0.182, "b": 0.163, "c": 0.17}, "B": {"a": 0.134, "b": 0.135, "c": 0.131}, "P": {"a": 0.144, "b": 0.174, "c": 0.141}}}, "ground_state": {"method": "r²SCAN+rVV10", "program": "dft", "energy_above_hull_meV_per_atom": 0, "magnetic_order": "none"}, "notes_on_the_results": {"notes": ["The zone's boundary is listed only where a wave doubles the cell. The softest mode there has 81% of its kinetic energy on Rb and 16% on P. Rb moves furthest."]}, "run_times": {"this_property": ["r²SCAN+rVV10 single point (12 atoms, 72 k-points): 17 s on 4 vCPUs (AMD EPYC).", "r²SCAN+rVV10 single point, 84 runs: from 9 s (12 atoms, 72 k-points) to 25 s (24 atoms, 36 k-points) on 16 vCPUs (AMD EPYC), summing to 23 min.", "r²SCAN DFPT permittivity and Born charges with their ground state (12 atoms, 45 k-points, further k-points of its own for the field's response): 33 s on 16 vCPUs (AMD EPYC).", "phonopy, phonon spectrum and thermal properties from given force constants (12 atoms): 3 s on 4 vCPUs (AMD EPYC).", "phonopy, phonon density of states from given force constants (12 atoms): 2 s on 4 vCPUs (AMD EPYC).", "phonopy, phonon dispersion from given force constants (12 atoms): 2 s on 4 vCPUs (AMD EPYC).", "Together these used 6.3 vCPU-hours."]}}